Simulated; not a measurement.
{"material": "amorphous SiO₂/largely crystalline HfO₂ with an oxide layer of 75% U and 25% Be", "family": "dipole layers between amorphous silica and largely crystalline hafnia", "design": {"dopant": "Be", "codopant": "U", "share": 75}, "added_cations_1e14_per_cm2": {"Be": 1.81, "U": 5.44}, "method": "Learned potentials made this structure. NEP89 quenched the two films, and PET-MAD relaxed them, and then, with every mass set to 25 u, melted the middle of the stack at 5000 K, held it at 3200 K for 4.5 ps, cooled it to 1400 K in 9 ps and then to 100 K, and relaxed it. r²SCAN at 500 eV (PAW, Γ point, dipole correction) then relaxed it for up to 12 steps, towards 0.12 eV/Å. Atoms tagged 0 stayed where the potentials put them, and those tagged 2 moved as one body. The undoped stacks' and crystalline oxides' values were calculated beforehand in the DFT code, with the same PAW files. A threshold shift is the vacuum step of a blank, which is the same stack with a layer of HfO₂, less this stack's.", "check_against_measurements": "This method missed its check: for six elements, differences between mean shifts were 0.32 V off, where 0.25 was allowed and predicting no change gives 0.44. That supports a large change's direction, and not its size. The other quantities are unchecked. No measured shift was compared for Be. No measured shift was compared for U.", "limits": "There is no silicon channel, gate metal or fixed charge, and the layer was put at the interface by hand. The potentials have no explicit long-range electrostatics. PET-MAD's energies favour large dipoles more than r²SCAN's do, so it probably exaggerates differences between layers. The slab's free faces can set its gap. The melt's height is fixed by an assumed volume for each oxide, which the added thickness mostly repeats.", "note": "This is one small glass. Its step scatters from glass to glass by 0.6 to 1.2 V, depending on the layer, so only the mean of many is a prediction. A state's shares are as the DFT code divides it among the atoms, and another division would give other shares.", "zero_of_the_shifts": "The blank only adds HfO₂ to HfO₂, which should shift nothing, yet its vacuum step lies 0.26 ± 0.05 V from that of the stack with no layer, for an unknown cause. So the zero of these shifts is unsure by about that much, and those from the blank were mostly more negative than the measured ones. This layer's mean shift is negative from the blank and positive from the stack with no layer, so the calculation doesn't show which way it moves a threshold.", "threshold_shift_of_all_cells_V": {"mean": -0.044, "standard_error": 0.062, "cells": 123, "mean_from_the_stack_with_no_layer": 0.228}, "r2SCAN": {"vacuum_step_hafnia_less_silica_eV": -0.365, "slab_gap_eV": 1.423, "highest_filled_state_shares": {"O": 0.95, "Si": 0.0, "Hf": 0.05, "Be": 0.0, "U": 0.0}, "lowest_empty_state_shares": {"O": 0.1, "Si": 0.0, "Hf": 0.0, "Be": 0.0, "U": 0.9}, "threshold_shift_V": -1.465, "largest_force_left_eV_per_angstrom": 1.104, "dopants": {"Be": {"effective_coordination_number": 3.73, "oxygen_bond_angstrom": 1.646, "share_of_its_oxygens_on_Si": 0.12, "share_of_its_oxygens_on_Hf": 0.75}, "U": {"effective_coordination_number": 3.72, "oxygen_bond_angstrom": 1.935, "share_of_its_oxygens_on_Si": 0.2, "share_of_its_oxygens_on_Hf": 0.48}}, "Si_O_Si_bridges": 42, "oxygens_on_one_Si": 12, "O_O_bonds": 0}, "structure_from_the_learned_potentials": {"cell_angstrom": [10.5, 10.5, 30.0], "elements": "O O Si O O Si O O O O Si Si O Si O O Si Si Si O Si O O O Si Si O O O O Si Si O O O O Si O O O O O Si O Si Si O Si O O O O Si O O O O O O O O Si O Si Si Si O O Si O O O O O Hf O O O O O O Hf Hf Hf Hf O Hf Hf O O O O O O O Hf O Hf O O O O O O Hf O Hf Hf O O Hf O Hf O O O O O Hf Hf Hf O O Hf O O O Hf O O O Hf Hf O O Hf O O O O Hf Hf O O O O Be O O Be U O U U O O U O U O O O O O O U O O O O O O", "tags": "1001110011011110011100101001010001101000000101000011000101100111111101012112212121111221111122222121122112221122212211111111222211122122121122221111111111111111111111111111", "positions_angstrom": [[9.676, 2.88, 12.766], [4.109, 6.675, 7.523], [1.584, 4.051, 8.047], [0.773, 7.964, 18.786], [8.273, 6.189, 10.189], [0.176, 3.148, 11.525], [2.352, 7.379, 5.77], [8.678, 5.124, 7.664], [3.873, 2.735, 9.962], [8.172, 3.674, 9.586], [1.629, 8.667, 6.491], [9.721, 6.205, 10.977], [2.656, 4.906, 14.588], [1.274, 8.303, 9.694], [6.915, 0.439, 12.386], [1.655, 8.47, 8.117], [7.398, 9.168, 8.58], [3.95, 8.2, 11.554], [8.348, 7.566, 20.92], [3.804, 4.56, 11.794], [3.836, 0.393, 6.348], [2.869, 3.189, 7.579], [3.457, 8.322, 13.099], [0.127, 3.354, 7.882], [5.157, 5.455, 11.945], [7.943, 5.652, 6.3], [7.91, 9.407, 5.48], [0.492, 9.669, 10.104], [6.96, 10.434, 7.659], [2.679, 8.188, 10.539], [5.672, 6.67, 7.943], [6.789, 10.482, 6.039], [5.194, 10.15, 5.798], [2.675, 0.558, 10.195], [5.104, 9.298, 11.388], [5.534, 3.272, 6.705], [1.208, 0.388, 10.902], [0.074, 8.82, 6.003], [6.182, 8.06, 8.639], [6.534, 6.389, 6.612], [7.602, 4.289, 5.427], [2.514, 9.981, 6.096], [3.943, 3.288, 6.349], [5.481, 0.86, 10.065], [9.007, 8.393, 6.205], [6.291, 10.335, 11.024], [3.984, 0.674, 7.954], [2.973, 6.073, 6.517], [8.116, 2.613, 7.33], [3.692, 1.853, 5.594], [1.809, 3.228, 11.921], [1.95, 4.383, 9.614], [9.042, 3.619, 8.178], [3.614, 4.779, 5.695], [7.008, 1.477, 5.394], [4.791, 6.839, 11.25], [8.846, 6.849, 5.653], [5.079, 2.204, 13.0], [2.011, 10.032, 15.79], [8.65, 8.45, 7.804], [5.913, 5.393, 8.911], [4.0, 1.17, 9.508], [0.312, 7.042, 10.074], [5.916, 4.852, 14.843], [2.896, 3.723, 10.744], [7.21, 4.987, 9.917], [10.252, 4.62, 10.988], [6.414, 4.676, 11.305], [7.038, 2.917, 6.164], [7.502, 9.684, 10.112], [1.665, 5.462, 7.268], [5.432, 5.742, 13.52], [0.424, 5.86, 24.599], [1.51, 5.885, 20.199], [0.286, 5.913, 18.544], [8.064, 7.602, 22.591], [5.344, 0.606, 22.786], [3.862, 5.752, 21.031], [8.109, 2.35, 24.545], [2.553, 10.214, 18.31], [0.419, 2.36, 24.604], [1.815, 9.197, 13.975], [2.663, 7.569, 20.406], [0.665, 9.77, 17.439], [5.062, 5.466, 19.49], [0.417, 9.363, 24.606], [6.816, 4.101, 24.172], [5.695, 9.175, 19.366], [9.43, 8.781, 20.928], [3.853, 2.368, 20.992], [6.918, 0.201, 19.383], [4.294, 7.376, 19.118], [8.064, 4.099, 22.587], [8.109, 9.346, 24.551], [5.344, 4.106, 22.782], [1.566, 7.612, 24.177], [0.094, 0.608, 22.788], [2.988, 0.571, 20.381], [2.814, 7.617, 22.59], [9.297, 2.729, 20.94], [4.9, 10.238, 14.956], [8.064, 0.598, 22.592], [5.344, 7.609, 22.784], [3.538, 4.231, 18.907], [1.226, 3.22, 17.004], [0.092, 7.611, 22.79], [4.228, 2.357, 23.072], [6.815, 7.602, 24.175], [1.681, 9.339, 20.719], [8.931, 5.348, 18.658], [1.564, 0.611, 24.18], [8.114, 5.846, 24.546], [9.48, 2.355, 23.074], [9.468, 6.81, 12.441], [5.668, 2.354, 24.599], [2.86, 9.362, 24.55], [7.013, 8.375, 14.572], [8.076, 1.496, 14.865], [2.417, 3.855, 20.435], [10.115, 1.802, 19.356], [8.061, 4.312, 20.146], [1.211, 7.365, 14.654], [0.955, 2.825, 14.972], [6.518, 1.87, 18.438], [2.815, 4.109, 22.586], [2.865, 5.861, 24.541], [2.862, 2.364, 24.548], [9.482, 5.855, 23.073], [9.148, 6.128, 20.963], [7.239, 3.986, 14.406], [8.633, 6.26, 15.386], [9.478, 9.358, 23.077], [6.813, 0.601, 24.177], [5.811, 1.533, 16.571], [5.671, 5.855, 24.596], [4.232, 5.858, 23.068], [9.608, 3.681, 16.527], [0.094, 4.106, 22.788], [0.115, 5.15, 14.274], [10.231, 10.325, 19.166], [1.569, 4.108, 24.175], [4.227, 9.358, 23.075], [5.666, 9.354, 24.603], [2.815, 0.615, 22.593], [0.726, 3.795, 18.906], [4.918, 3.6, 15.092], [0.223, 9.104, 20.052], [10.207, 9.174, 13.73], [1.469, 10.449, 12.417], [1.336, 5.849, 15.166], [2.967, 3.114, 14.192], [1.158, 5.398, 16.768], [5.324, 8.047, 15.234], [3.948, 0.412, 16.842], [6.603, 5.578, 20.698], [0.437, 1.423, 17.404], [9.442, 3.621, 14.671], [0.265, 1.758, 10.655], [9.468, 7.63, 14.525], [3.005, 2.309, 16.54], [2.996, 1.341, 13.992], [4.534, 0.954, 18.826], [7.14, 7.958, 19.942], [6.246, 3.708, 19.171], [9.893, 8.705, 16.341], [6.376, 1.612, 14.138], [5.896, 6.008, 15.956], [5.266, 9.276, 17.346], [1.499, 1.91, 20.254], [8.396, 2.494, 18.574], [4.284, 9.4, 20.846], [3.664, 7.759, 15.793]]}, "structure_after_r2SCAN": {"cell_angstrom": [10.5, 10.5, 30.0], "elements": "O O Si O O Si O O O O Si Si O Si O O Si Si Si O Si O O O Si Si O O O O Si Si O O O O Si O O O O O Si O Si Si O Si O O O O Si O O O O O O O O Si O Si Si Si O O Si O O O O O Hf O O O O O O Hf Hf Hf Hf O Hf Hf O O O O O O O Hf O Hf O O O O O O Hf O Hf Hf O O Hf O Hf O O O O O Hf Hf Hf O O Hf O O O Hf O O O Hf Hf O O Hf O O O O Hf Hf O O O O Be O O Be U O U U O O U O U O O O O O O U O O O O O O", "tags": "1001110011011110011100101001010001101000000101000011000101100111111101012112212121111221111122222121122112221122212211111111222211122122121122221111111111111111111111111111", "positions_angstrom": [[9.678, 2.862, 12.886], [4.109, 6.675, 7.523], [1.584, 4.051, 8.047], [0.247, 7.742, 18.428], [8.276, 6.165, 10.121], [0.122, 3.085, 11.609], [2.352, 7.379, 5.77], [8.678, 5.124, 7.664], [3.845, 2.692, 9.993], [8.161, 3.65, 9.569], [1.629, 8.667, 6.491], [9.724, 6.128, 10.897], [2.769, 4.941, 14.736], [1.284, 8.239, 9.686], [6.884, 0.302, 12.387], [1.655, 8.47, 8.117], [7.398, 9.168, 8.58], [3.951, 8.027, 11.5], [7.967, 7.318, 20.577], [3.795, 4.503, 11.82], [3.836, 0.393, 6.348], [2.869, 3.189, 7.579], [3.365, 7.934, 13.007], [0.127, 3.354, 7.882], [5.188, 5.353, 11.935], [7.943, 5.652, 6.3], [7.91, 9.407, 5.48], [0.494, 9.565, 10.202], [6.96, 10.434, 7.659], [2.72, 8.083, 10.451], [5.672, 6.67, 7.943], [6.789, 10.482, 6.039], [5.194, 10.15, 5.798], [2.588, 0.535, 10.089], [5.057, 9.186, 11.442], [5.534, 3.272, 6.705], [1.204, 0.343, 10.916], [0.074, 8.82, 6.003], [6.182, 8.06, 8.639], [6.534, 6.389, 6.612], [7.602, 4.289, 5.427], [2.514, 9.981, 6.096], [3.943, 3.288, 6.349], [5.405, 0.757, 10.106], [9.007, 8.393, 6.205], [6.233, 10.22, 11.034], [3.984, 0.674, 7.954], [2.973, 6.073, 6.517], [8.116, 2.613, 7.33], [3.692, 1.853, 5.594], [1.776, 3.208, 11.922], [1.956, 4.381, 9.611], [9.042, 3.619, 8.178], [3.614, 4.779, 5.695], [7.008, 1.477, 5.394], [4.854, 6.717, 11.188], [8.846, 6.849, 5.653], [5.528, 2.508, 12.768], [1.622, 10.126, 15.583], [8.65, 8.45, 7.804], [5.913, 5.393, 8.911], [3.96, 1.135, 9.512], [0.337, 6.952, 10.016], [6.082, 4.746, 14.841], [2.858, 3.69, 10.756], [7.206, 4.965, 9.891], [10.214, 4.542, 10.975], [6.461, 4.626, 11.291], [7.038, 2.917, 6.164], [7.478, 9.645, 10.12], [1.665, 5.462, 7.268], [5.462, 5.602, 13.53], [0.012, 5.576, 24.244], [1.069, 5.714, 19.92], [-0.227, 5.686, 18.326], [7.652, 7.317, 22.236], [4.932, 0.322, 22.431], [3.419, 5.327, 20.632], [7.697, 2.065, 24.19], [2.329, 9.648, 18.057], [0.007, 2.076, 24.25], [1.891, 9.136, 13.869], [2.246, 7.366, 20.08], [0.413, 9.596, 17.221], [4.602, 5.094, 19.096], [0.005, 9.079, 24.251], [6.405, 3.816, 23.817], [5.266, 8.768, 19.065], [9.013, 8.551, 20.58], [3.439, 2.128, 20.62], [6.203, -0.032, 19.216], [3.927, 7.042, 18.825], [7.652, 3.814, 22.232], [7.697, 9.062, 24.196], [4.932, 3.822, 22.427], [1.154, 7.327, 23.822], [-0.318, 0.324, 22.434], [2.52, 0.335, 20.082], [2.402, 7.333, 22.235], [8.84, 2.488, 20.536], [4.029, 9.692, 14.766], [7.652, 0.314, 22.238], [4.932, 7.325, 22.429], [2.909, 3.902, 18.414], [1.424, 3.126, 17.009], [-0.32, 7.326, 22.435], [3.816, 2.072, 22.717], [6.403, 7.317, 23.82], [1.214, 9.081, 20.4], [8.461, 4.97, 18.312], [1.152, 0.326, 23.825], [7.702, 5.561, 24.191], [9.068, 2.071, 22.719], [9.422, 6.783, 12.335], [5.256, 2.07, 24.244], [2.448, 9.078, 24.195], [6.728, 8.249, 14.45], [8.038, 1.194, 14.866], [1.961, 3.616, 20.188], [9.758, 1.681, 18.946], [7.575, 4.067, 19.876], [1.089, 7.412, 14.725], [1.099, 2.939, 14.947], [6.146, 1.537, 18.079], [2.403, 3.825, 22.231], [2.453, 5.577, 24.186], [2.45, 2.08, 24.193], [9.07, 5.571, 22.718], [8.749, 5.872, 20.572], [7.427, 3.961, 14.375], [8.834, 6.181, 15.224], [9.066, 9.074, 22.722], [6.401, 0.317, 23.822], [5.529, 1.06, 16.201], [5.259, 5.57, 24.241], [3.82, 5.573, 22.713], [9.495, 3.252, 16.373], [-0.318, 3.821, 22.433], [0.378, 5.174, 13.83], [9.865, 10.177, 18.827], [1.157, 3.824, 23.82], [3.815, 9.074, 22.72], [5.255, 9.07, 24.248], [2.403, 0.331, 22.238], [0.308, 3.633, 18.722], [5.12, 3.482, 15.127], [-0.226, 8.9, 19.709], [10.211, 9.186, 13.471], [1.654, 10.46, 12.404], [1.387, 5.899, 15.096], [3.121, 3.199, 14.17], [0.77, 5.224, 16.514], [5.105, 7.71, 15.106], [3.596, 0.175, 16.558], [6.113, 5.345, 20.301], [0.666, 1.314, 17.36], [9.701, 4.003, 14.741], [0.222, 1.678, 10.745], [9.385, 7.735, 14.291], [3.087, 2.265, 16.232], [3.433, 1.494, 13.75], [3.933, 0.926, 18.368], [6.812, 7.677, 19.532], [5.843, 3.362, 18.837], [9.499, 8.797, 16.037], [6.607, 1.702, 13.966], [6.014, 5.88, 15.97], [4.98, 8.989, 17.05], [1.045, 1.678, 20.098], [8.014, 1.972, 18.061], [3.815, 9.103, 20.501], [3.554, 7.182, 15.753]]}, "run_times": ["melt and quench of 2 cells with the learned potential PET-MAD, 64 runs (172 atoms): 2,895 to 4,950 s each on 4 vCPUs (AMD EPYC, Intel Xeon).", "r²SCAN relaxation, 128 runs (172 atoms): 465 to 4,455 s each on 16 vCPUs (AMD EPYC, Intel Xeon).", "HSE06 single point, 4 runs (172 atoms): 569 to 924 s each on 16 vCPUs (AMD EPYC)."]}